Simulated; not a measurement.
{"formula": "Tm2CdS4", "space_group": "Fd-3m", "property": "relaxed structure and ground state", "method": {"name": "PBEsol", "program": "VASP 6.6.1", "in_general": "The crystal is relaxed with density functional theory in VASP, a plane-wave PAW code, using PBEsol, a GGA functional, with spin. DFT starts from a learned potential's guess (PET-MAD or PET-OMat) where that lies near the starting structure, and from the starting structure too where the guess goes far. A few collinear magnetic orders are tried wherever a moment survives, and the relaxation keeps the starting symmetry unless such an order lowers it. All this is at 0 K, for perfectly ordered crystals, without zero-point energy, spin–orbit coupling, a Hubbard U or long-range dispersion forces. VASP gives the energies, forces and stresses, and our own optimiser moves the atoms and the cell, with the stress corrected for the finite cutoff.", "caveats": ["Tm's empty 4f level may really lie below the conduction band, and narrow the gap.", "Holding 4f in the core can leave false steps in formation energy against La and Lu, which keep it in the valence. We haven't measured them in PBEsol. A frozen 4f shell overstates the lanthanides' contraction. In our r²SCAN tests against measured cells, insulators' volumes were typically 2% too large with Pr or Nd and 1 to 2% too small with Dy to Tm, against 0.5% too large with Y, La or Lu.", "Our PAW files hold the 4f electrons of Tm in the core, as those of a trivalent ion, so its 4f moments and levels are left out unless a method treats that shell by name."]}, "notes": ["Tm is calculated as trivalent, with its 4f electrons held in the core, so their moment and levels are left out.", "Holding 4f in the core can leave false steps in formation energy against La and Lu, which keep it in the valence. We haven't measured them in PBEsol. A frozen 4f shell overstates the lanthanides' contraction. In our r²SCAN tests against measured cells, insulators' volumes were typically 2% too large with Pr or Nd and 1 to 2% too small with Dy to Tm, against 0.5% too large with Y, La or Lu. Tm's empty 4f level may really lie below the conduction band, and narrow the gap."], "values": {"volume_Å3_per_atom": 23.88, "density_g_per_cm3": 5.75, "formation_energy_eV_per_atom": -1.695, "band_gap_eV": 1.0, "least_direct_gap_eV": 1.0, "magnetic_order_without_4f_moments": "none"}, "structure": {"origin_choice": 2, "cell": {"a": 11.017}, "sites": [["Tm", "16c", 0, 0, 0], ["Cd", "8b", 0.375, 0.375, 0.375], ["S", "32e", 0.2425, 0.2425, 0.2425]], "relaxed_in": "PBEsol", "starting_structure": "a calculated one from the Materials Project", "before_relaxation": {"space_group": "Fd-3m", "origin_choice": 2, "cell": {"a": 11.115}, "sites": [["Tm", "16c", 0, 0, 0], ["Cd", "8b", 0.375, 0.375, 0.375], ["S", "32e", 0.242, 0.242, 0.242]]}}, "notes_on_the_results": {"notes": ["Relaxed Tm₂CdS₄: space group Fd-3m, 14 atoms in the primitive cell, 23.88 Å³ per atom, 5.75 g/cm³", "Neighbours: Tm has 6 S at 2.67 Å [TmS₆ octahedron, angles 86 to 94°]. Cd has 4 S at 2.53 Å [CdS₄ tetrahedron]. S has 1 Cd at 2.53 Å and 3 Tm at 2.67 Å. The shortest Tm–Tm distance is 3.90 Å.", "Formation energy: −1.695 eV per atom, from hcp Tm (space group P6_3/mmc), hcp Cd (space group P6_3/mmc) and orthorhombic S₈ (space group Fddd).", "Magnetism: no moments survive from a start with parallel spins. Tm's 4f moment is left out, since its 4f electrons are held in the core.", "Band gap (PBEsol): 1.00 eV, direct, at Γ."]}, "run_times": {"this_calculation": ["The learned potential PET-OMat, first guess at the structure, which DFT may not use (14 atoms): 7 s on 4 vCPUs (AMD EPYC).", "VASP, PBEsol single point, 2 runs (14 atoms): 25 s (16 k-points, spin-polarised, light settings) and 41 s (4×4×4 k-mesh) on 16 vCPUs (AMD EPYC).", "The learned potential PET-OMat, finite-difference Hessian to precondition DFT's relaxation, 2 runs (14 atoms): 8 to 11 s each on 4 vCPUs (AMD EPYC).", "VASP, PBEsol relaxation, 2 runs (14 atoms, 3 steps): 43 s (16 k-points) and 69 s (3×3×3 k-mesh) on 16 vCPUs (AMD EPYC).", "VASP, PBEsol single point with band energies (14 atoms, 4×4×4 k-mesh, bands at 34 k-points): 1.7 min on 16 vCPUs (AMD EPYC).", "Together these used 76 vCPU-minutes."]}}